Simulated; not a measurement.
{"formula": "Cs2Tl3AgF12", "space_group": "R-3m", "property": "refractive index and optical absorption", "method": {"name": "r²SCAN by independent particles, moved to HSE06's gap, without excitons, local fields, phonons or spin–orbit coupling", "program": "dft", "known_error": "In our tests on 54 crystals with direct gaps over 1.2 eV, it missed the refractive index measured below the gap by 3% on average, while Abbe numbers were about a quarter too high, and absorption near the edge was often only half the measured."}, "notes": ["The onsets share the error of HSE06's gap. In our tests on 80 compounds of Cu or Ag, HSE06 missed the measured gap by 0.35 eV on average, and was usually too narrow.", "The remaining notes are on the crystal's structure and ground state.", "r²SCAN puts Cu's and Ag's filled d levels too high, so such a compound's gap is typically 1 to 2 eV too narrow, and can close.", "With spin–orbit coupling a gap in r²SCAN is usually too narrow, so it needn't be nearer the real one than the gap without."], "caution": "Some of these results are doubtful; see the notes after them.", "values": {"refractive_index_at_long_wavelengths": 1.56, "electronic_permittivity": 2.44, "refractive_index_at_589_nm": 1.59, "refractive_index_at_589_nm_by_polarisation": {"across c": 1.57, "along c": 1.63}, "birefringence_at_long_wavelengths": 0.052, "birefringence_at_589_nm": 0.056, "abbe_number": null, "onset_of_direct_absorption_at_1_per_μm_eV": 2.97, "onset_above_band_gap_eV": 0.45, "onset_of_direct_absorption_at_10_per_μm_eV": 5.81, "direct_absorption_at_589_nm_per_μm": 0, "efficiency_of_an_ideal_solar_cell_0.5_μm_thick_by_direct_absorption_percent": 5.6}, "structure": {"cell": {"a": 8.298, "c": 18.138}, "sites": [["Cs", "6c", 0, 0, 0.3808], ["Tl", "9d", 0.5, 0, 0.5], ["Ag", "3a", 0, 0, 0], ["F", "18h", 0.1354, 0.8646, 0.1743], ["F", "18h", 0.1589, 0.8411, 0.948]], "relaxed_in": "r²SCAN", "starting_structure": "a calculated one from the Alexandria database"}, "ground_state": {"method": "r²SCAN", "program": "dft", "energy_above_hull_meV_per_atom": 46, "magnetic_order": "none"}, "notes_on_the_results": {"notes": ["Every transition is moved up by 1.36 eV, which makes the least direct gap 2.52 eV, as in HSE06. That is also its band gap.", "The transition across r²SCAN's least direct gap, at Γ, is forbidden or nearly so: its Kane energy 2|p|²/m is under 0.01 eV. No transition at that point up to 3.0 eV higher has a mean Kane energy of 1 eV.", "Direct absorption that is under 1 per μm, but can still matter in a thick piece, begins at the least direct gap of 2.52 eV.", "The polarisations' onsets lie close together: their spread, from where one reaches 1 per μm to where all do, is 0.05 eV.", "Up to 10 eV, the mean ε₂, smoothed by 0.1 eV, has 7 peaks, of which the lowest in energy and the most prominent are 0.26 at 3.6 eV, 1.4 at 6.9 eV, 1.5 at 8.0 eV and 1.6 at 9.0 eV.", "The mean index rises by 0.0330 from 656 to 486 nm, for an Abbe number of 17.9, which doesn't count, since the crystal absorbs at or near those wavelengths.", "Sunlight (AM1.5G) offers 6.0 mA/cm² above the band gap of 2.52 eV, of which a film 500 nm thick on a mirror, with no reflection at its front, absorbs 2.8. With only the radiative loss of a perfect absorber with that gap, a film's efficiency would be 5.6%. That is as uncertain as the absorption near the edge.", "The shift exceeds the gap that it corrects, so the strength of the absorption near the edge is uncertain. If p, d or f levels of Tl form a band edge, spin–orbit coupling mixes them, which can brighten a weak or forbidden transition, though not one that parity forbids.", "Spin–orbit coupling, which is left out, narrows the least direct gap by 0.13 eV, and may move the onsets by as much."]}, "run_times": {"this_property": ["HSE06 single point with band energies (18 atoms, 50 k-points, bands at 2 k-points): 68 s on 16 vCPUs (Intel Xeon).", "r²SCAN single point with independent-particle optics (18 atoms, 4×4×4 k-mesh, 150 bands, k·p interpolation between the k-points): 59 s on 4 vCPUs (Intel Xeon).", "r²SCAN single point with independent-particle optics (18 atoms, 4×4×4 k-mesh, 1 k-point for the optics, 26 empty bands): 25 s on 4 vCPUs (Intel Xeon).", "Together these used 24 vCPU-minutes."]}}